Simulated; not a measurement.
{"title": "The resistivity that dilute N adds to Al3Sc", "method": "Plane-wave PAW DFT in our DFT code, at 570 eV with a Fermi–Dirac smearing of 0.1 eV. In a small cell of 64 sites, r²SCAN relaxed each defect from one or more shaken starts with no symmetry, and the lowest end was searched for lower electronic and magnetic states in each functional but LAK, which is run without spin, and only where r²SCAN finds no moment. A moment that gains under 0.01 eV is dropped. That form, and up to two within 0.2 eV of it, were then relaxed with their symmetry held in a large cell of 216 sites at the crystal's own lattice, which chose between them. The resistivity is that of a lone defect in the infinite metal, to all orders in the large cell's self-consistent potential (on 3×3×3 k-points), and is averaged over its equivalent sites and orientations. One at.% is one defect for each 100 of the crystal's atoms. PBEsol, RPBE and LAK take the same structure, scaled to their own volume of the crystal. It's the cold, dilute limit, with no phonons, clusters or Kondo effect, and with no spin–orbit coupling unless that is named.", "our tests": "In our r²SCAN tests on about ten symmetric defects in six good metals, a denser mesh or a smearing of 0.04 eV changed the resistivity by at most 2%, and a cell of half the size by at most 4% (or 5% for one very weak scatterer). On 28 impurities' places, about twice as many fresh starts of the same kinds found nothing lower by more than about 0.01 eV, but other kinds of start often did. The functionals' spread is no bound on the error. Every guest between the sites also had a separate search, which began with it in a host atom's place. That found a lower form for about one in twelve, all in compounds, and their records give that form or tell of it. About half of all the guests between the sites also had a wider search in VASP, which led to a form lower than ours for about 4% of them, so some of the rest probably have one too. Where H, B, C, N, O, F, P, S, Cl or Ar stands for a host atom, it was also searched from farther off that site. That found a lower form or pair at about one site in five, as their records say. Other guests had that search only in a few roomy hosts. About 600 of the searched sites also had a wider search in VASP, which led to a still lower form or pair at about 4% of them, so some of the rest probably have one too.", "lab check": "This method passed its lab check on elemental metals. The main method differed from the measured residual resistivities of 67 solutes and vacancies, in 12 elemental metals, by 30% on average, where our limit for passing is 35%. The 6 vacancies were off by a factor of 1.6 on average (5 too high), and the 12 solutes in cobalt by a factor of 1.6 on average (11 too low). The worst was a magnetic solute, too low by a factor of 4.9 in r²SCAN, but within a quarter in three other functionals. The main method differed from 6 less certain values, among them Ru's only two, by a factor of 2.3 on average. We found no measurement for Rh, Ir or a compound.", "host": {"formula": "Al3Sc", "structure": "L12", "space group": "Pm-3m (221)", "a, b and c in r²SCAN, Å": [4.087, 4.087, 4.087]}, "defects": [{"defect": "N between the sites", "the added resistivity in the dilute limit, in µΩ·cm per at.%, as a mean over directions": {"r²SCAN": 17.7, "PBEsol": 17.7, "RPBE": 17.5, "LAK": 17.5}, "the methods' range, as % of their mean": 1, "that resistivity from the small cell, in r²SCAN": {"relaxed": 17.8}, "the relaxed defect, in r²SCAN": {"nearest atoms' distances from it, Å (and those of their sites in the perfect crystal)": ["4 Al at 2.02 (2.04)", "2 Sc at 2.16 (2.04)"], "largest move of a host atom, Å": 0.12, "swelling of the crystal at a fixed number of sites, Å³, from the stress": 4.9, "Bader charge, e": -2.69, "host atoms' median Bader charges, e": {"Sc": 1.26, "Al": -0.42}}, "search": {"starts": 7, "of which ended in this form": 2, "next lowest ends, in r²SCAN": [{"eV higher, in the small cell": 0.7, "nearest atoms": {"Al": 3, "Sc": 1}, "shortest distance, Å": 1.83}, {"eV higher, in the small cell": 0.92, "nearest atoms": {"Al": 4}, "shortest distance, Å": 1.81}]}}, {"defect": "N bound to a vacancy on the Sc site", "the added resistivity in the dilute limit, in µΩ·cm per at.%, as a mean over directions": {"r²SCAN": 24.2, "PBEsol": 24.0, "RPBE": 24.3, "LAK": 24.0}, "the methods' range, as % of their mean": 1, "that resistivity from the small cell, in r²SCAN": {"relaxed": 24.0, "with the host's atoms left on their sites": 25.2}, "the relaxed defect, in r²SCAN": {"nearest atoms' distances from it, Å (and those of their sites in the perfect crystal)": ["4 Al at 1.96 (2.05)", "1 Sc at 2.22 (2.13)"], "largest move of a host atom, Å": 0.13, "distance from the site's middle, Å": 1.96, "swelling of the crystal at a fixed number of sites, Å³, from the stress": -4.1, "Bader charge, e": -2.7, "host atoms' median Bader charges, e": {"Sc": 1.26, "Al": -0.42}}, "search": {"starts": 6, "of which ended in this form": 4, "next lowest ends, in r²SCAN": [{"eV higher, in the small cell": 1.75, "nearest atoms": {"Al": 4}, "shortest distance, Å": 1.88}]}}, {"defect": "N bound to a vacancy on the Al site", "the added resistivity in the dilute limit, in µΩ·cm per at.%, as a mean over directions": {"r²SCAN": 20.4, "PBEsol": 20.0, "RPBE": 20.2, "LAK": 20.6}, "the methods' range, as % of their mean": 3, "that resistivity from the small cell, in r²SCAN": {"relaxed": 20.6, "with the host's atoms left on their sites": 22.9}, "the relaxed defect, in r²SCAN": {"nearest atoms' distances from it, Å (and those of their sites in the perfect crystal)": ["1 Al at 1.92 (1.87)", "2 Al at 1.94 (2.05)", "2 Sc at 2.13 (2.05)"], "largest move of a host atom, Å": 0.19, "distance from the site's middle, Å": 2.21, "swelling of the crystal at a fixed number of sites, Å³, from the stress": 3.8, "Bader charge, e": -2.47, "host atoms' median Bader charges, e": {"Sc": 1.26, "Al": -0.42}}, "search": {"starts": 9, "of which ended in this form": 2, "next lowest ends, in r²SCAN": [{"eV higher, in the small cell": 1.24, "nearest atoms": {"Al": 3, "Sc": 3}, "shortest distance, Å": 1.97}, {"eV higher, in the small cell": 1.41, "nearest atoms": {"Al": 3}, "shortest distance, Å": 1.86}]}}], "where it sits": {"about": "Each place's energy over the lowest one's, in eV, with any host atom that it replaces returned to the crystal. Vibrations are left out, and this doesn't say how much dissolves. The energies depend on the host's chemical potentials, and are given at the two outer bounds, where one of its own point defects costs nothing. A compound that forms a second phase first can stop an eV or more short of either. A functional is left out if those defects lack it, or if in it they would form by themselves. A place that is lowest at both bounds is lowest at any composition, and otherwise these don't settle it.", "at the bound that is rich in Al": {"between the sites": {"r²SCAN": 0.23, "PBEsol": 0.15, "RPBE": 0.19}, "bound to a vacancy on the Sc site": {"r²SCAN": 0.0, "PBEsol": 0.0, "RPBE": 0.0}, "bound to a vacancy on the Al site": {"r²SCAN": 1.2, "PBEsol": 1.26, "RPBE": 0.99}}, "at the bound that is rich in Sc": {"between the sites": {"r²SCAN": 0.0, "PBEsol": 0.0, "RPBE": 0.0}, "bound to a vacancy on the Sc site": {"r²SCAN": 2.36, "PBEsol": 2.39, "RPBE": 2.03}, "bound to a vacancy on the Al site": {"r²SCAN": 0.1, "PBEsol": 0.26, "RPBE": 0.05}}, "halfway between those": {"between the sites": {"r²SCAN": 0.0, "PBEsol": 0.0, "RPBE": 0.0}, "bound to a vacancy on the Sc site": {"r²SCAN": 1.06, "PBEsol": 1.12, "RPBE": 0.92}, "bound to a vacancy on the Al site": {"r²SCAN": 0.54, "PBEsol": 0.69, "RPBE": 0.43}}}, "series": ["The resistivity of N between the sites in conductors for wiring", "The resistivity of foreign atoms between the sites of Al3Sc", "The resistivity of N in place of an atom in conductors for wiring", "The resistivity of foreign atoms on the Sc site of Al3Sc", "The resistivity of foreign atoms on the Al site of Al3Sc"], "structures, in r²SCAN": {"crystal": {"primitive vectors, Å": [[4.0871, 0.0, 0.0], [0.0, 4.0871, 0.0], [0.0, 0.0, 4.0871]], "atoms, Å": ["Sc 0 0 0", "Al 0 2.0435 2.0435", "Al 2.0435 0 2.0435", "Al 2.0435 2.0435 0"], "supercell, in primitive vectors": [[3, 0, 3], [0, 3, 3], [-3, 0, 3]]}, "N between the sites": {"place in the crystal, Å": [0.0, 0.0, 2.044], "nearest atoms, from there": ["N 0 0 0", "Al 0 2.017 0", "Al 2.017 0 0", "Al 0 -2.017 0", "Al -2.017 0 0", "Sc 0 0 -2.161", "Sc 0 0 2.161", "Al -2.055 2.055 2.066", "Al -2.055 -2.055 -2.066", "Al -2.055 -2.055 2.066", "Al 2.055 2.055 -2.066", "Al 2.055 2.055 2.066", "Al 2.055 -2.055 -2.066", "Al 2.055 -2.055 2.066", "Al -2.055 2.055 -2.066", "Sc 4.066 0 -2.043", "Sc -4.066 0 2.043", "Sc 0 4.066 2.043", "Sc 0 4.066 -2.043", "Sc 0 -4.066 -2.043", "Sc 0 -4.066 2.043", "Sc 4.066 0 2.043", "Sc -4.066 0 -2.043"]}, "N bound to a vacancy on the Sc site": {"place in the crystal, Å": [0.0, 0.0, 0.0], "nearest atoms, from there": ["N 0 1.959 0", "Al 0 1.94 1.959", "Al 1.959 1.94 0", "Al 0 1.94 -1.959", "Al -1.959 1.94 0", "Al -1.993 -1.989 0", "Al 0 -1.989 -1.993", "Al 0 -1.989 1.993", "Al 1.993 -1.989 0", "Al 2.034 -0.033 2.034", "Al 2.034 -0.033 -2.034", "Al -2.034 -0.033 -2.034", "Al -2.034 -0.033 2.034", "Sc 4.086 -0.005 0", "Sc 0 -0.005 4.086", "Sc 0 -0.005 -4.086", "Sc -4.086 -0.005 0", "Sc 0 -4.087 0", "Sc 0 4.181 0"]}, "N bound to a vacancy on the Al site": {"place in the crystal, Å": [0.0, 2.044, 2.044], "nearest atoms, from there": ["N 0 -2.213 0", "Al 1.919 -1.906 0", "Al -1.919 -1.906 0", "Al 2.029 1.986 0", "Al -2.029 1.986 0", "Sc 0 2.043 2.053", "Sc 0 2.043 -2.053", "Al -2.037 0.027 2.074", "Al 2.037 0.027 -2.074", "Al 2.037 0.027 2.074", "Al -2.037 0.027 -2.074", "Sc 0 -2.065 -2.127", "Sc 0 -2.065 2.127", "Al 0 4.045 0", "Al 4.093 0.026 0", "Al 0 0.016 4.093", "Al 0 0.016 -4.093", "Al -4.093 0.026 0", "Al 0 -4.137 0", "Sc 4.044 -2.037 -2.027", "Sc -4.044 -2.037 2.027", "Sc 4.044 -2.037 2.027", "Sc -4.044 -2.037 -2.027", "Al 2.045 4.081 2.039", "Al 2.045 4.081 -2.039", "Al -2.045 4.081 -2.039", "Al -2.045 4.081 2.039"]}}, "run_times": ["r²SCAN relaxation of the perfect crystal in our DFT code (4 atoms): 6 s on 8 vCPUs (AMD EPYC).", "r²SCAN relaxations from several starts, without symmetry, in our DFT code, 3 runs (64 to 65 atoms): 775 to 983 s each on 16 vCPUs (AMD EPYC).", "r²SCAN search for lower electronic states in our DFT code, 3 runs (64 to 65 atoms): 177 to 256 s each on 16 vCPUs (AMD EPYC).", "PBEsol stresses of the perfect crystal, for its volume, in our DFT code (4 atoms): 9 s on 8 vCPUs (AMD EPYC).", "PBEsol search for lower electronic states in our DFT code, 3 runs (64 to 65 atoms): 75 to 196 s each on 16 vCPUs (AMD EPYC, Intel Xeon).", "RPBE stresses of the perfect crystal, for its volume, in our DFT code (4 atoms): 8 s on 8 vCPUs (AMD EPYC).", "RPBE search for lower electronic states in our DFT code, 3 runs (64 to 65 atoms): 78 to 96 s each on 16 vCPUs (AMD EPYC).", "r²SCAN relaxation in our DFT code, 3 runs (216 to 217 atoms): 118 to 233 s each on 16 vCPUs (AMD EPYC).", "r²SCAN residual resistivity in our DFT code, 8 runs (64 to 217 atoms): 45 to 425 s each on 16 vCPUs (AMD EPYC).", "PBEsol residual resistivity in our DFT code, 3 runs (216 to 217 atoms): 208 to 233 s each on 16 vCPUs (AMD EPYC).", "RPBE residual resistivity in our DFT code, 3 runs (216 to 217 atoms): 219 to 304 s each on 16 vCPUs (AMD EPYC).", "LAK stresses of the perfect crystal, for its volume, in our DFT code (4 atoms): 9 s on 8 vCPUs (AMD EPYC).", "LAK residual resistivity in our DFT code, 3 runs (216 to 217 atoms): 246 to 457 s each on 16 vCPUs (AMD EPYC).", "r²SCAN single point on the perfect supercell in our DFT code, 2 runs (64 to 216 atoms): 6 to 13 s each on 16 vCPUs (AMD EPYC).", "PBEsol single point on the perfect supercell in our DFT code (216 atoms): 13 s on 16 vCPUs (AMD EPYC).", "RPBE single point on the perfect supercell in our DFT code (216 atoms): 12 s on 16 vCPUs (AMD EPYC).", "r²SCAN stresses of the perfect crystal, for its volume, in our DFT code (4 atoms): 10 s on 8 vCPUs (AMD EPYC)."]}